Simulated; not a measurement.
{"formula": "Sr2ZrIr4Ge3", "space_group": "P-4m2", "property": "optical response and colour of a metal", "method": {"name": "r²SCAN", "program": "dft", "known_error": "In our tests on 21 metals, its reflectance near 633 nm missed the measured one by 4 percentage points in the median, but by 19 to 28 in copper, TiN and AuAl₂, and in an earlier test by 38 in VN."}, "notes": ["The spectrum is that of independent particles, without local fields or spin–orbit coupling. The free electrons' damping isn't calculated, but taken as 0.1 eV. The transitions between bands are smeared by 0.1 eV, and their lifetimes, which would smooth peaks and dips, are left out.", "A reflectance is a flat surface's at normal incidence, and the colour is that of its mirror reflection in daylight. They and ε are means over polarisations. The film is free-standing and has that mean ε, and the sunlight is AM1.5G. The sphere is far smaller than the wavelength, and a value for a range is a mean over photon energy. The dip is the lowest clear local minimum from 390 to 750 nm, and its place is only rough.", "The lowest plasmon is taken as the first energy at which ε₁ rises through zero with an ε₂ under 2, or under 5 if that zero is sharp. The strongest peak of energy loss can lie far higher. Over 8 eV ε₁ often grazes zero, so the plasmon can be many eV wide, and another zero could have counted. Its energy hasn't been tested against measurement."], "values": {"unscreened_plasma_energy_of_free_electrons_eV": 3.02, "least_unscreened_plasma_energy_over_polarisations_eV": 2.16, "polarisation_of_plasmon_and_onset": "across c", "lowest_plasmon_eV": 14.97, "interband_onset_eV": null, "reflectance_percent": {"450 nm": 44, "550 nm": 39, "633 nm": 47, "650 nm": 48}, "permittivity_at_633_nm": {"ε1": 2.7, "ε2": 15}, "dip_in_reflectance": {"wavelength_nm": 530, "reflectance_percent": 37}, "interband_ε2": {"0.5 eV": 36, "0.75 eV": 23, "1 eV": 19, "1.25 eV": 21, "1.5 eV": 21, "2 eV": 14, "3 eV": 17, "5 eV": 7.8}, "colour_CIELAB": {"L*": 70, "a*": 8, "b*": -4, "C*": 9}, "sunlight_absorbed_by_an_opaque_piece_percent": 52, "daylight_through_a_10_nm_film_percent": 35, "width_of_hyperbolic_range_eV": 0.0, "absorption_of_a_small_sphere_in_water_um2_per_um3": {"400 to 700 nm": 13, "700 to 1350 nm": 5.6}, "mean_interband_ε2_from_800_to_2500_nm": 23}, "structure": {"cell": {"a": 4.229, "c": 10.953}, "sites": [["Sr", "2g", 0, 0.5, 0.2647], ["Zr", "1a", 0, 0, 0], ["Ir", "1c", 0.5, 0.5, 0.5], ["Ir", "1d", 0, 0, 0.5], ["Ir", "2g", 0, 0.5, 0.857], ["Ge", "1b", 0.5, 0.5, 0], ["Ge", "2g", 0, 0.5, 0.6206]], "relaxed_in": "r²SCAN", "starting_structure": "a calculated one from the Alexandria database"}, "ground_state": {"method": "r²SCAN", "program": "dft", "energy_above_hull_meV_per_atom": 37, "magnetic_order": "none"}, "notes_on_the_results": {"notes": ["The free electrons' plasma energy is 3.02 eV (3.4 across c and 2.2 along c). The plasmon is given for light polarised across c, where the crystal conducts best. That polarisation's ε₁ first rises through zero at 0.88 eV, but with an ε₂ of 15 that is too damped to count as a plasmon. The lowest zero that is sharp, or has little loss, is the plasmon at 14.97 eV.", "Up to 8 eV, the mean ε₂ of the transitions between bands has a local peak of 17 at 3.0 eV. For light polarised across c, the ε₂ of the transitions between bands is already over 1 at 0.3 eV, the lowest energy that is looked at, so no onset is given. A clear window, in which it stays under 1 just above the plasmon, is looked for only where the plasmon lies under 5 eV.", "At 633 nm, by axis, ε is 5.7 + 15i across c and −3.3 + 15i along c. Depending on the polarisation, it reflects 44% across c and 54% along c, a contrast of 9 points by the unrounded values.", "Between 0.5 and 5 eV, a small sphere of it in water absorbs with its most prominent peak at 2.21 eV, where its cross-section for each volume is 14 μm² per μm³ and ε is 1.3 + 11i for the polarisation that absorbs most. By 5 eV that cross-section has risen further, to 58. The sphere's plasmon needs ε₁ near −3.5 and a small ε₂.", "From 1.41 eV to 2.11 eV, ε₁ is negative for one polarisation and positive for another, and that is the widest of several such stretches. But to count as hyperbolic it has to be larger in size than ε₂ in both, and no such range is 0.05 eV wide. Within that stretch it comes nearest at 1.60 eV, where ε is 8.8 + 17i across c and −5.7 + 24i along c."]}, "run_times": {"this_property": ["r²SCAN single point with independent-particle optics (10 atoms, 300 k-points, 75-point k-mesh for the optics, 166 bands, k·p interpolation between the k-points): 2.5 min on 4 vCPUs (Intel Xeon)."]}}